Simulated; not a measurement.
{"formula": "Ba2Pd(AsO4)2", "space_group": "C2/m", "property": "orbital make-up of the electronic states", "method": {"name": "r²SCAN, with Löwdin's projections of the states", "program": "our DFT code", "known_error": "In our tests on 61 crystals, our DFT code and VASP agreed within 0.05 eV on a centre and 1 point on a share nine times in ten, but another choice of orbitals often changes a share by 10 to 60% of itself, and typically moves a centre by 0.1 eV, or by 0.3 for an early metal's d and 0.7 for a metal's p."}, "notes": ["Our DFT code projects the states on free atoms' orbitals, made orthogonal by Löwdin's method, and our own script averages over energy, so counts and shares are approximate.", "A shell's centre is the mean energy of the middle 80% of its filled states, over all its element's atoms, and its marks are the means around their 10% and 90% points. Its count includes its share of the bonds, so a formally empty shell has one too.", "What a shell has below the lowest energy that is counted, as in the 2s bands of N, O and F, is left out, so its count can be short.", "Energies are from the valence-band top, and states are counted down to −12 eV, or −17 for Ba 5p and As 4s. A shell may have gaps between its marks, so its centre is a mean and needn't be a level. Weight in a distant band can pull a mark far out, and the centre too.", "The shares of the highest filled and the lowest empty state are means over any states that are degenerate with them. Those within 0.3 eV can differ, since a flatter band nearby can outweigh that state.", "The rest of the states lies in shells that aren't named, such as most elements' outer s, or in no orbital, as between the atoms. Most metals' empty p shells aren't projected on, so their neighbours' counts and shares take in part of that weight.", "The empty d shell of Ba is projected on for the shares, and not for the counts.", "The d shell of Ba is wide enough to take in part of the neighbours' states, so its weight in the filled states can be too high.", "These states are calculated without spin–orbit coupling, which would split Ba 5p.", "The remaining notes are on the crystal's structure and ground state.", "In our tests on compounds of Rh, Ir, Pd, Pt or Au with oxygen or a halogen, the gap in r²SCAN was typically 30 to 50% narrower than HSE06's, which may itself be too wide."], "structure": {"cell": {"a": 12.477, "b": 5.365, "c": 7.104, "beta": 106.21}, "sites": [["Ba", "4i", 0.3284, 0, 0.2849], ["Pd", "2a", 0, 0, 0], ["As", "4i", 0.3644, 0, 0.7946], ["O", "4i", 0.2336, 0, 0.6441], ["O", "4i", 0.4567, 0, 0.6657], ["O", "8j", 0.1268, 0.2488, 0.0512]], "relaxed_in": "r²SCAN", "starting_structure": "a calculated one, made by putting other elements into a structure from the Materials Project or the Crystallography Open Database and relaxing it with the learned potential PET-OMat"}, "values": {"filled_shells": {"Ba 5p": {"electrons_per_atom": 5.9, "centre_eV": -11.03, "lower_mark_eV": -11.1, "upper_mark_eV": -10.0}, "Pd 4d": {"electrons_per_atom": 8.5, "centre_eV": -1.29, "lower_mark_eV": -4.9, "upper_mark_eV": -0.2}, "As 4s": {"electrons_per_atom": 0.5, "centre_eV": -8.86, "lower_mark_eV": -9.7, "upper_mark_eV": -7.3}, "As 4p": {"electrons_per_atom": 1.2, "centre_eV": -5.29, "lower_mark_eV": -6.2, "upper_mark_eV": -3.2}, "O 2p": {"electrons_per_atom": 5.0, "centre_eV": -3.13, "lower_mark_eV": -6.5, "upper_mark_eV": -1.4}}, "shares_within_0.3_eV_of_the_valence_band_top_percent": {"Pd 4d": 65, "O 2p": 29, "Ba 5d": 1, "the rest": 4}, "shares_within_0.3_eV_of_the_conduction_band_bottom_percent": {"Pd 4d": 54, "O 2p": 30, "As 4p": 3, "Ba 5d": 2, "As 4s": 1, "the rest": 11}, "shares_of_the_highest_filled_state_percent": {"Pd 4d": 59, "O 2p": 36, "Ba 5d": 1, "the rest": 3}, "shares_of_the_lowest_empty_state_percent": {"Pd 4d": 54, "O 2p": 28, "As 4p": 3, "Ba 5d": 2, "As 4s": 1, "the rest": 12}}, "ground_state": {"method": "r²SCAN", "program": "our DFT code", "energy_above_hull_meV_per_atom": 13, "magnetic_order": "none"}, "notes_on_the_results": {"notes": ["The highest energy at which Ba 5p holds most of the states is −10.88 eV, and the next band begins 1.55 eV above that."]}, "run_times": {"this_property": ["Our DFT code, r²SCAN single point with density of states, 2 runs (13 atoms, 100 k-points, 1,152-point k-mesh for the density of states): 30 to 33 s each on 16 vCPUs (AMD EPYC).", "Of these, the runs added for the analysis of the shells (methods run: r²SCAN) used 8.0 vCPU-minutes.", "Of these, the runs added for the analysis of the band edges (methods run: r²SCAN) used 8.8 vCPU-minutes.", "A calculation may also rest on runs that weren't added for it."]}}